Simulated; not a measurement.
{"material": "amorphous SiO₂/largely crystalline HfO₂ with an oxide layer of 75% Eu and 25% U", "family": "dipole layers between amorphous silica and largely crystalline hafnia", "design": {"dopant": "Eu", "codopant": "U", "share": 25}, "added_cations_1e14_per_cm2": {"Eu": 5.44, "U": 1.81}, "method": "Learned potentials made this structure. NEP89 quenched the two films, and PET-MAD relaxed them, and then, with every mass set to 25 u, melted the middle of the stack at 5000 K, held it at 3200 K for 4.5 ps, cooled it to 1400 K in 9 ps and then to 100 K, and relaxed it. r²SCAN in VASP at 420 eV (PAW, Γ point, dipole correction) then relaxed it for up to 12 steps, towards 0.12 eV/Å. Atoms tagged 0 stayed where the potentials put them, and those tagged 2 moved as one body. A threshold shift is the vacuum step of a blank, which is the same stack with a layer of HfO₂, less this stack's. The learned potential is poor for open 4f shells, so it melted Y in place of Eu, and only the DFT relaxation tells the two apart. There Eu is trivalent, with its 4f electrons held in the core, so their levels are left out of the gap. Our DFT code has no PAW file of Eu, Gd or Yb with 4f in the core, so VASP calculated these cells. The undoped ones are our DFT code's.", "check_against_measurements": "This method missed its check: for six elements, differences between mean shifts were 0.32 V off, where 0.25 was allowed and predicting no change gives 0.44. That supports a large change's direction, and not its size. The other quantities are unchecked. No measured shift was compared for Eu. No measured shift was compared for U.", "limits": "There is no silicon channel, gate metal or fixed charge, and the layer was put at the interface by hand. The potentials have no explicit long-range electrostatics. PET-MAD's energies favour large dipoles more than r²SCAN's do, so it probably exaggerates differences between layers. The slab's free faces can set its gap. The melt's height is fixed by an assumed volume for each oxide, which the added thickness mostly repeats.", "note": "This is one small glass. Its step scatters from glass to glass by 0.6 to 1.2 V, depending on the layer, so only the mean of many is a prediction. A state's shares are of its weight inside VASP's PAW spheres, and another division would give other shares.", "zero_of_the_shifts": "The blank only adds HfO₂ to HfO₂, which should shift nothing, yet its vacuum step lies 0.26 ± 0.05 V from that of the stack with no layer, for an unknown cause. So the zero of these shifts is unsure by about that much, and those from the blank were mostly more negative than the measured ones.", "threshold_shift_of_all_cells_V": {"mean": -0.337, "standard_error": 0.071, "cells": 123, "mean_from_the_stack_with_no_layer": -0.099}, "r2SCAN": {"vacuum_step_hafnia_less_silica_eV": -1.541, "slab_gap_eV": 1.548, "highest_filled_state_shares": {"O": 0.93, "Si": 0.01, "Hf": 0.0, "Eu": 0.06, "U": 0.0}, "lowest_empty_state_shares": {"O": 0.01, "Si": 0.0, "Hf": 0.0, "Eu": 0.0, "U": 0.98}, "threshold_shift_V": 0.591, "largest_force_left_eV_per_angstrom": 0.149, "dopants": {"Eu": {"effective_coordination_number": 5.22, "oxygen_bond_angstrom": 2.299, "share_of_its_oxygens_on_Si": 0.48, "share_of_its_oxygens_on_Hf": 0.39}, "U": {"effective_coordination_number": 5.21, "oxygen_bond_angstrom": 2.048, "share_of_its_oxygens_on_Si": 0.09, "share_of_its_oxygens_on_Hf": 0.64}}, "Si_O_Si_bridges": 41, "oxygens_on_one_Si": 13, "O_O_bonds": 0}, "structure_from_the_learned_potentials": {"cell_angstrom": [10.5, 10.5, 30.0], "elements": "O O O O Si O O Si O O O Si O O Si O O Si O O O O O O O O O O Si O Si O Si O O Si O Si O O O O Si O Si O O Si O O Si Si Si O O Si O O O O O Si Si O Si Si O Si Si Si O O O O O O O O O O Hf Hf Hf Hf Hf O Hf O O Hf Hf O O O O O O O O Hf O O O Hf Hf O Hf O O Hf Hf O Hf O O Hf O O O O O O Hf O O Hf Hf Hf O O Hf Hf Hf O Hf O O O O O O O O O Eu U O Eu O Eu O O O Eu Eu O O O O O O U Eu O O O O", "tags": "01000010101100001000110010110110011101110110101010101000111111100011011021212121222121112212122222112212122111122221211112211211211122221111122111111111111111111111111", "positions_angstrom": [[1.927, 1.31, 7.869], [5.756, 0.05, 20.721], [3.949, 4.829, 6.098], [0.362, 1.265, 5.748], [1.901, 1.433, 6.236], [4.692, 8.739, 5.614], [4.483, 2.105, 14.807], [2.369, 4.428, 6.228], [4.086, 1.494, 12.072], [0.579, 6.617, 7.671], [0.097, 8.097, 9.948], [3.389, 1.58, 13.752], [9.398, 4.539, 7.449], [5.057, 4.369, 8.298], [8.849, 8.543, 6.293], [2.846, 0.21, 5.721], [3.312, 7.701, 14.461], [0.757, 1.27, 8.985], [10.086, 7.746, 5.572], [2.122, 8.178, 6.092], [10.489, 9.381, 12.31], [8.578, 4.986, 11.98], [7.41, 8.107, 5.66], [7.438, 3.297, 8.674], [5.375, 2.822, 10.324], [5.612, 6.641, 6.907], [4.017, 6.757, 12.075], [5.059, 5.953, 14.515], [5.364, 5.053, 6.867], [0.764, 4.222, 12.128], [4.295, 3.153, 11.48], [6.166, 9.104, 7.732], [8.04, 3.655, 7.197], [2.913, 3.706, 10.806], [0.525, 5.04, 9.778], [9.033, 8.057, 9.453], [9.86, 1.13, 8.181], [0.795, 9.19, 10.892], [6.632, 0.494, 12.099], [0.725, 2.523, 9.982], [2.357, 2.89, 5.674], [7.5, 7.232, 12.048], [7.746, 5.956, 11.028], [6.804, 4.389, 6.386], [1.275, 3.882, 10.64], [1.598, 4.3, 7.683], [4.597, 9.37, 12.077], [5.981, 8.136, 6.424], [0.314, 4.284, 14.625], [1.528, 5.65, 5.473], [5.221, 0.241, 11.45], [9.491, 1.085, 6.593], [6.14, 3.934, 9.431], [8.904, 10.156, 6.142], [3.611, 9.394, 7.92], [0.962, 7.053, 6.154], [4.899, 3.9, 12.723], [8.26, 9.203, 10.239], [8.532, 6.532, 9.723], [1.031, 0.025, 10.003], [6.455, 5.2, 10.372], [9.54, 4.056, 15.597], [3.854, 8.152, 11.294], [8.875, 8.168, 7.867], [4.966, 9.235, 8.81], [0.256, 5.11, 8.187], [6.11, 8.445, 16.96], [1.51, 4.115, 13.546], [3.306, 9.262, 6.32], [3.766, 6.39, 13.641], [5.144, 0.028, 9.822], [8.444, 2.309, 6.373], [2.54, 6.518, 24.465], [2.798, 3.068, 17.435], [2.536, 1.268, 24.468], [5.859, 7.886, 20.506], [6.038, 8.958, 24.524], [0.868, 5.528, 18.824], [4.285, 1.308, 22.514], [9.718, 0.188, 20.766], [9.538, 5.146, 22.994], [4.288, 2.561, 24.098], [0.789, 7.81, 24.095], [7.872, 8.966, 16.213], [7.787, 7.811, 24.095], [2.259, 8.573, 11.385], [0.822, 6.748, 20.472], [6.396, 0.536, 17.943], [7.787, 1.31, 22.513], [0.788, 2.56, 24.096], [0.858, 1.437, 20.391], [2.538, 8.958, 24.527], [9.593, 7.885, 20.64], [0.79, 4.032, 22.707], [0.784, 1.309, 22.512], [2.538, 3.709, 24.525], [9.537, 6.515, 24.466], [7.785, 6.56, 22.511], [1.492, 8.784, 16.313], [2.491, 9.335, 19.226], [6.036, 6.517, 24.466], [9.538, 3.706, 24.519], [5.085, 2.761, 19.132], [2.54, 10.396, 22.999], [9.707, 9.412, 19.222], [6.038, 1.268, 24.468], [6.038, 5.147, 22.995], [2.763, 0.186, 14.099], [7.752, 8.762, 19.178], [7.715, 7.026, 20.454], [4.308, 1.407, 20.395], [7.788, 9.283, 22.708], [6.038, 10.397, 22.998], [9.538, 8.955, 24.519], [6.038, 3.708, 24.522], [9.47, 4.498, 18.939], [4.286, 6.558, 22.509], [8.114, 8.288, 14.416], [6.377, 2.694, 16.438], [2.49, 5.384, 20.885], [5.996, 5.359, 20.738], [4.288, 4.031, 22.708], [4.288, 7.809, 24.096], [4.085, 8.092, 18.657], [9.438, 2.52, 16.044], [7.788, 2.561, 24.096], [5.804, 9.34, 18.994], [6.137, 4.481, 18.744], [4.288, 9.281, 22.709], [5.802, 5.13, 16.914], [2.427, 4.109, 19.004], [4.202, 6.683, 20.4], [9.54, 10.396, 22.996], [0.792, 9.283, 22.709], [2.538, 5.146, 22.995], [7.787, 4.033, 22.707], [2.537, 7.937, 20.707], [7.912, 3.211, 18.613], [3.959, 0.218, 18.68], [9.593, 5.338, 20.81], [4.11, 5.362, 18.858], [9.538, 1.264, 24.468], [0.787, 6.557, 22.511], [9.017, 10.381, 17.539], [8.063, 9.381, 12.326], [7.894, 1.561, 17.065], [0.256, 3.006, 19.332], [4.551, 6.864, 16.573], [4.559, 8.012, 9.832], [8.906, 6.318, 13.624], [7.804, 5.807, 18.887], [0.257, 7.117, 14.628], [2.606, 2.632, 20.379], [4.414, 1.77, 17.048], [1.587, 8.927, 14.069], [2.584, 5.279, 13.742], [0.848, 8.118, 18.84], [0.956, 0.154, 18.856], [2.576, 0.115, 20.865], [2.392, 6.16, 16.679], [2.215, 2.674, 13.577], [0.674, 6.996, 16.704], [5.946, 4.001, 14.664], [7.573, 0.312, 15.482], [8.192, 4.592, 14.86], [9.835, 4.969, 16.914], [9.381, 7.797, 17.043]]}, "structure_after_r2SCAN": {"cell_angstrom": [10.5, 10.5, 30.0], "elements": "O O O O Si O O Si O O O Si O O Si O O Si O O O O O O O O O O Si O Si O Si O O Si O Si O O O O Si O Si O O Si O O Si Si Si O O Si O O O O O Si Si O Si Si O Si Si Si O O O O O O O O O O Hf Hf Hf Hf Hf O Hf O O Hf Hf O O O O O O O O Hf O O O Hf Hf O Hf O O Hf Hf O Hf O O Hf O O O O O O Hf O O Hf Hf Hf O O Hf Hf Hf O Hf O O O O O O O O O Eu U O Eu O Eu O O O Eu Eu O O O O O O U Eu O O O O", "tags": "01000010101100001000110010110110011101110110101010101000111111100011011021212121222121112212122222112212122111122221211112211211211122221111122111111111111111111111111", "positions_angstrom": [[1.927, 1.31, 7.869], [5.704, -0.476, 20.553], [3.949, 4.829, 6.098], [0.362, 1.265, 5.748], [1.901, 1.433, 6.236], [4.692, 8.739, 5.614], [4.49, 2.039, 14.66], [2.369, 4.428, 6.228], [4.061, 1.331, 12.02], [0.579, 6.617, 7.671], [0.024, 8.065, 9.984], [3.401, 1.428, 13.667], [9.398, 4.539, 7.449], [5.057, 4.369, 8.298], [8.849, 8.543, 6.293], [2.846, 0.21, 5.721], [3.376, 7.424, 14.379], [0.757, 1.27, 8.985], [10.086, 7.746, 5.572], [2.122, 8.178, 6.092], [10.578, 9.281, 12.366], [8.633, 4.711, 11.691], [7.41, 8.107, 5.66], [7.438, 3.297, 8.674], [5.331, 2.706, 10.225], [5.612, 6.641, 6.907], [3.966, 6.594, 11.945], [5.209, 5.775, 14.335], [5.364, 5.053, 6.867], [0.797, 4.252, 12.151], [4.254, 3.01, 11.381], [6.166, 9.104, 7.732], [8.04, 3.655, 7.197], [2.865, 3.59, 10.77], [0.539, 5.042, 9.781], [8.97, 8.002, 9.453], [9.86, 1.13, 8.181], [0.802, 9.144, 10.888], [6.61, 0.372, 12.189], [0.655, 2.509, 9.999], [2.357, 2.89, 5.674], [7.624, 6.989, 12.036], [7.762, 5.797, 10.914], [6.804, 4.389, 6.386], [1.241, 3.858, 10.632], [1.598, 4.3, 7.683], [4.617, 9.202, 12.068], [5.981, 8.136, 6.424], [0.42, 4.027, 14.643], [1.528, 5.65, 5.473], [5.236, 0.098, 11.481], [9.491, 1.085, 6.593], [6.112, 3.871, 9.411], [8.904, 10.156, 6.142], [3.611, 9.394, 7.92], [0.962, 7.053, 6.154], [4.865, 3.766, 12.606], [8.156, 9.068, 10.32], [8.486, 6.45, 9.613], [1.002, 0.001, 10.007], [6.384, 5.126, 10.378], [9.575, 3.62, 15.478], [3.85, 8.032, 11.217], [8.875, 8.168, 7.867], [4.966, 9.235, 8.81], [0.256, 5.11, 8.187], [6.083, 7.975, 16.836], [1.587, 3.923, 13.521], [3.306, 9.262, 6.32], [3.874, 6.15, 13.503], [5.144, -0.018, 9.855], [8.444, 2.309, 6.373], [2.474, 5.971, 24.295], [2.732, 2.546, 17.329], [2.47, 0.722, 24.298], [5.832, 7.344, 20.351], [5.972, 8.411, 24.354], [0.791, 5.019, 18.698], [4.219, 0.761, 22.344], [9.67, -0.338, 20.624], [9.472, 4.6, 22.824], [4.222, 2.014, 23.928], [0.723, 7.263, 23.925], [7.874, 8.459, 16.168], [7.721, 7.264, 23.925], [2.282, 8.502, 11.275], [0.766, 6.227, 20.348], [6.416, 0.011, 17.747], [7.721, 0.764, 22.343], [0.722, 2.013, 23.926], [0.83, 0.886, 20.238], [2.472, 8.411, 24.357], [9.517, 7.356, 20.518], [0.724, 3.485, 22.537], [0.718, 0.762, 22.342], [2.472, 3.162, 24.355], [9.471, 5.968, 24.296], [7.719, 6.013, 22.341], [1.881, 8.263, 16.596], [2.427, 8.792, 18.928], [5.97, 5.97, 24.295], [9.472, 3.159, 24.349], [5.069, 2.201, 18.97], [2.474, 9.85, 22.829], [9.644, 8.88, 19.118], [5.972, 0.721, 24.298], [5.972, 4.6, 22.824], [2.904, 0.056, 14.273], [7.715, 8.22, 18.988], [7.666, 6.48, 20.309], [4.233, 0.849, 20.223], [7.722, 8.736, 22.538], [5.972, 9.85, 22.828], [9.472, 8.408, 24.349], [5.972, 3.162, 24.352], [9.404, 3.961, 18.824], [4.22, 6.011, 22.338], [8.242, 7.789, 14.417], [6.467, 2.166, 16.213], [2.419, 4.857, 20.731], [5.94, 4.812, 20.59], [4.222, 3.484, 22.538], [4.222, 7.262, 23.926], [4.093, 7.565, 18.543], [9.461, 2.056, 15.816], [7.722, 2.014, 23.926], [5.777, 8.824, 18.864], [6.063, 3.947, 18.62], [4.222, 8.734, 22.539], [5.713, 4.591, 16.77], [2.346, 3.588, 18.881], [4.151, 6.168, 20.253], [9.474, 9.849, 22.826], [0.726, 8.736, 22.539], [2.472, 4.599, 22.825], [7.721, 3.486, 22.536], [2.482, 7.404, 20.468], [7.864, 2.678, 18.45], [3.935, -0.324, 18.5], [9.518, 4.805, 20.668], [4.059, 4.811, 18.749], [9.472, 0.717, 24.298], [0.721, 6.01, 22.341], [9.021, 9.898, 17.413], [8.087, 9.205, 12.475], [7.922, 1.057, 16.897], [0.209, 2.49, 19.226], [4.467, 6.446, 16.453], [4.588, 7.955, 9.774], [9.154, 5.927, 13.417], [7.736, 5.258, 18.75], [0.421, 6.875, 14.684], [2.565, 2.085, 20.209], [4.372, 1.261, 16.823], [1.675, 8.755, 14.22], [2.724, 5.01, 13.75], [0.741, 7.578, 18.755], [0.876, -0.374, 18.694], [2.519, -0.437, 20.664], [2.328, 5.538, 16.612], [2.162, 2.431, 13.412], [0.694, 6.492, 16.702], [6.04, 3.743, 14.528], [7.649, -0.227, 15.298], [8.314, 4.209, 14.646], [9.748, 4.49, 16.84], [9.422, 7.34, 16.978]]}, "run_times": ["melt and quench of 2 cells with the learned potential PET-MAD, 64 runs (167 atoms): 3,577 to 6,317 s each on 4 vCPUs (AMD EPYC, Intel Xeon).", "r²SCAN relaxation in VASP, 128 runs (167 atoms): 1,064 to 16,756 s each on 16 vCPUs (AMD EPYC, Intel Xeon).", "HSE06 single point in VASP, 4 runs (167 atoms): 1,799 to 2,546 s each on 16 vCPUs (AMD EPYC)."]}